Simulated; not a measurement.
{"formula": "Ca2Ag5Zn2Al", "space_group": "P4/mbm", "property": "optical response and colour of a metal", "method": {"name": "r²SCAN", "program": "dft", "known_error": "In our tests on 21 metals, its reflectance near 633 nm missed the measured one by 4 percentage points in the median, but by 19 to 28 in copper, TiN and AuAl₂, and in an earlier test by 38 in VN."}, "notes": ["The spectrum is that of independent particles, without local fields or spin–orbit coupling. The free electrons' damping isn't calculated, but taken as 0.1 eV. The transitions between bands are smeared by 0.1 eV, and their lifetimes, which would smooth peaks and dips, are left out.", "A reflectance is a flat surface's at normal incidence, and the colour is that of its mirror reflection in daylight. They and ε are means over polarisations. The film is free-standing and has that mean ε, and the sunlight is AM1.5G. The sphere is far smaller than the wavelength, and a value for a range is a mean over photon energy.", "r²SCAN puts the filled d bands of Ag too high, so any transitions from them begin too low, in a true metal by some tenths of an eV.", "The lowest plasmon is taken as the first energy at which ε₁ rises through zero with an ε₂ under 2, or under 5 if that zero is sharp. The strongest peak of energy loss can lie far higher. Over 8 eV ε₁ often grazes zero, so the plasmon can be many eV wide, and another zero could have counted. Its energy hasn't been tested against measurement."], "structure": {"cell": {"a": 10.104, "c": 3.826}, "sites": [["Ca", "4g", 0.1776, 0.6776, 0], ["Ag", "2c", 0, 0.5, 0.5], ["Ag", "8j", 0.0581, 0.1979, 0.5], ["Zn", "4g", 0.3791, 0.8791, 0], ["Al", "2a", 0, 0, 0]], "relaxed_in": "r²SCAN", "starting_structure": "a calculated one from the Alexandria database"}, "values": {"unscreened_plasma_energy_of_free_electrons_eV": 5.26, "least_unscreened_plasma_energy_over_polarisations_eV": 4.08, "polarisation_of_plasmon_and_onset": "along c", "lowest_plasmon_eV": 9.26, "interband_onset_eV": null, "reflectance_percent": {"450 nm": 72, "550 nm": 80, "633 nm": 83, "650 nm": 83}, "permittivity_at_633_nm": {"ε1": -18, "ε2": 8.2}, "interband_ε2": {"0.5 eV": 136, "0.75 eV": 65, "1 eV": 35, "1.25 eV": 20, "1.5 eV": 14, "2 eV": 7.5, "3 eV": 4.0, "5 eV": 4.0}, "plasmonic_quality_−ε1/ε2_at_633_nm": 2.1, "colour_CIELAB": {"L*": 92, "a*": -1, "b*": 6, "C*": 6}, "sunlight_absorbed_by_an_opaque_piece_percent": 18, "daylight_through_a_10_nm_film_percent": 40, "width_of_hyperbolic_range_eV": 0.0, "absorption_of_a_small_sphere_in_water_um2_per_um3": {"400 to 700 nm": 23, "700 to 1350 nm": 2.0}, "mean_interband_ε2_from_800_to_2500_nm": 46}, "ground_state": {"method": "r²SCAN", "program": "dft", "energy_above_hull_meV_per_atom": 93, "magnetic_order": "none"}, "notes_on_the_results": {"notes": ["The free electrons' plasma energy is 5.26 eV (4.1 across c and 7.0 along c). The plasmon is given for light polarised along c, where the crystal conducts best. With the transitions between bands, the lowest plasmon lies at 9.26 eV, where that polarisation's ε₁ rises through zero and ε₂, with the free electrons' part, is 1.3.", "Up to 8 eV, the mean ε₂ of the transitions between bands has a local peak of 4.1 at 5.1 eV. For light polarised along c, the ε₂ of the transitions between bands is already over 1 at 0.3 eV, the lowest energy that is looked at, so no onset is given. A clear window, in which it stays under 1 just above the plasmon, is looked for only where the plasmon lies under 5 eV.", "At 633 nm, depending on the polarisation, it reflects 79% across c and 89% along c, a contrast of 9 points by the unrounded values.", "Between 0.5 and 5 eV, a small sphere of it in water absorbs with its most prominent peak at 3.66 eV, where its cross-section for each volume is 141 μm² per μm³ and ε is −3.4 + 1.8i for the polarisation that absorbs most. The sphere's plasmon needs ε₁ near −3.5 and a small ε₂."]}, "run_times": {"this_property": ["r²SCAN single point with independent-particle optics (20 atoms, 144 k-points, 72-point k-mesh for the optics, 281 bands, k·p interpolation between the k-points): 2.4 min on 4 vCPUs (AMD EPYC)."]}}